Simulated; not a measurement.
{"formula": "YAl2Sn2", "space_group": "Cmcm", "property": "Bader charges", "method": {"name": "r²SCAN, with Bader's analysis of the density", "program": "our DFT code", "known_error": "In our tests on over 100 crystals, our DFT code's and VASP's mean charges of an element differed by 0.01 e in the median, and by about 0.3 e at most, in perchlorates, where our DFT code's match a calculation with all the electrons."}, "notes": ["Sites are numbered by element in the order of the structure's list, and are given only where an element's atoms differ by 0.05 e or more.", "A Bader charge is not an oxidation state: in a salt it's usually smaller, and in an alloy it also counts how the atoms share the space.", "Our own script averages the atoms' charges, and gives any maximum of the density on a bond between two like atoms of a non-metal or metalloid to those atoms.", "Electrons between the atoms, as in an electride, count as an atom's unless the density has a maximum there.", "The values leave out spin–orbit coupling."], "structure": {"cell": {"a": 4.364, "b": 23.136, "c": 4.391}, "sites": [["Y", "4c", 0, 0.1417, 0.25], ["Al", "4c", 0, 0.5377, 0.25], ["Al", "4c", 0, 0.9652, 0.25], ["Sn", "4c", 0, 0.3755, 0.25], ["Sn", "4c", 0, 0.7499, 0.25]], "relaxed_in": "r²SCAN", "starting_structure": "a calculated one from the Alexandria database"}, "values": {"mean_charges_e": {"Y": 1.5, "Al": 0.04, "Sn": -0.79}, "charges_of_unlike_sites_e": {"Al1": -0.05, "Al2": 0.12, "Sn1": -1.07, "Sn2": -0.5}, "mean_basin_volumes_Å3": {"Y": 16.6, "Al": 17.7, "Sn": 29.4}}, "ground_state": {"method": "r²SCAN", "program": "our DFT code", "energy_above_hull_meV_per_atom": 95, "magnetic_order": "none"}, "run_times": {"this_property": ["Our DFT code, r²SCAN single point with Bader charges (10 atoms, 480 k-points): 27 s on 4 vCPUs (AMD EPYC)."]}}